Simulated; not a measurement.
{"formula": "TaPd6Cu5", "space_group": "Cmmm", "property": "plasma frequency and Fermi velocity", "method": {"name": "r²SCAN", "program": "The DFT code and BoltzTraP2 26.3.1", "known_error": "In our tests on 28 metals, its plasma frequencies missed the measured ones by 13% in the median and were mostly too high, most of all in the magnets Fe and FeSn, at 1.7 and 2.6 times the measured."}, "notes": ["BoltzTraP2 interpolated the bands from 551 irreducible k-points. The sums over the Fermi surface are at 300 K, without spin–orbit coupling. The plasma frequency is Drude's, unscreened. All electrons are taken to have one mean free path λ, which isn't calculated. Correlations that make electrons heavier are left out."], "structure": {"cell": {"a": 3.971, "b": 11.839, "c": 7.003}, "sites": [["Ta", "2a", 0, 0, 0], ["Pd", "4l", 0, 0.5, 0.25], ["Pd", "8n", 0, 0.1666, 0.2518], ["Cu", "2d", 0, 0, 0.5], ["Cu", "4i", 0, 0.3312, 0], ["Cu", "4j", 0, 0.3352, 0.5]], "relaxed_in": "r²SCAN", "starting_structure": "a calculated one from the Alexandria database"}, "values": {"plasma_frequency_eV": 4.24, "rms_fermi_velocity_1e5_m_per_s": 5.69, "resistivity_times_mean_free_path_1e-16_ohm_m2": 17.0, "lowest_plasma_frequency_eV": 3.25, "highest_plasma_frequency_eV": 4.76, "resistivity_times_mean_free_path_along_best_axis_1e-16_ohm_m2": 14.2, "resistivity_times_mean_free_path_along_worst_axis_1e-16_ohm_m2": 24.9}, "ground_state": {"method": "r²SCAN", "program": "dft", "energy_above_hull_meV_per_atom": 4, "magnetic_order": "none"}, "notes_on_the_results": {"notes": ["The plasma frequency is 4.76 eV along c, 4.54 along a and 3.25 along b, with a root mean square of 4.24. On their own k-mesh, these sums have 0.29 states per eV and atom at the Fermi level.", "The resistivity times λ is 14.2 × 10⁻¹⁶ Ω m² along c, 15.2 along a and 24.9 along b, with a harmonic mean of 17.0."]}, "run_times": {"this_property": ["r²SCAN single point with band energies, 5 runs (12 atoms, 300 k-points): from 11 s (bands at 88 k-points) to 38 s (bands at 551 k-points) on 16 vCPUs (AMD EPYC), summing to 2.1 min.", "BoltzTraP2, band interpolation and Boltzmann transport, 3 runs (12 atoms, 5 bands): from 5 s (88 irreducible k-points) to 9 s (551 irreducible k-points) on 4 vCPUs (AMD EPYC), summing to 20 s.", "Together these used 35 vCPU-minutes."]}}